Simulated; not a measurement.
{"formula": "AlAsO4", "space_group": "P3_121", "property": "point defect", "of": {"defect": "As on Al's site"}, "method": {"name": "HSE06 supercell at one k-point, with the atoms held where r²SCAN left them after a search in PBEsol, and corrected for its size", "program": "VASP 6.6.1, with our DFT code for the band gap and the permittivities, and pydefect 0.10.1 for the correction", "known_error": "This sort of defect wasn't checked systematically, but donors' levels deeper than 0.1 eV were 0.3 eV from measured ones on average, and anion vacancies' 0.5 eV."}, "notes": ["Charges from +2 to 0 were calculated, in a supercell of 72 atoms whose images lie 10.1 Å apart. There, at one k-point, VASP relaxed nine defect structures with PBEsol, and then, with r²SCAN, the best at each charge that the defect held. A relaxation stops, often at its first step in the second functional, once it is predicted to gain under 4 meV more in the first or 8 meV in the second, and that gain is counted. One that runs out of steps may have up to 50 meV left. The size correction (after Kumagai and Oba) uses a static permittivity of 4.9 to 5.0 by axis.", "Only the nearest neighbours are listed, so longer bonds may be left out.", "The remaining notes are on the crystal's structure and ground state.", "The gap in r²SCAN is typically 20 to 30% too narrow, by our tests."], "caution": "Some of these results are doubtful; see the notes after them.", "values": {"host_band_gap_eV": 6.28, "stable_charges": [2, 0], "further_charges_may_be_stable": true, "transition_levels": [{"charges": "+2/0", "above_valence_band_eV": 2.57, "below_conduction_band_eV": 3.71}]}, "structure": {"cell": {"a": 5.035, "c": 11.265}, "sites": [["Al", "3a", 0.4576, 0, "1/3"], ["As", "3b", 0.4557, 0, "5/6"], ["O", "6c", 0.1087, 0.7019, 0.2809], ["O", "6c", 0.1178, 0.7138, 0.7866]], "relaxed_in": "r²SCAN", "starting_structure": "a measured one from the Crystallography Open Database"}, "ground_state": {"method": "r²SCAN", "program": "our DFT code", "energy_above_hull_meV_per_atom": 0, "magnetic_order": "none"}, "notes_on_the_results": {"notes": ["VASP then ran HSE06 on three of the defect's structures and on the perfect cell, with the atoms held. Those are the states that were stable in r²SCAN or might become so, and the hybrid hasn't tested any other charge. The valence-band top is the perfect cell's highest level, moved by r²SCAN's step from its k-point to the true top, and the gap of 6.3 eV is HSE06's by our DFT code.", "As the Fermi level rises through the gap, the defect's charge goes from +2 to 0. (+2/0) lies 2.57 eV above the valence-band top and 3.71 eV below the conduction-band bottom. It takes more than one electron at once, but there the charge +1 lies 0.09 eV higher, so near that a negative U isn't shown. No negative state was found to be stable in the gap.", "Counting from the valence-band top, the study from r²SCAN's energies, in the same gap, has (+2/0) at 2.53 eV.", "At a charge of +2, it has 4 O at 1.70 Å, where Al had 4 O at 1.75 Å. At a charge of 0, it has 4 O at 1.85 to 2.00 Å, where Al had 4 O at 1.75 Å, and lies 0.5 Å off the site, and 2 O atoms have moved 0.7 Å off their sites.", "No run was made at a negative charge, since the search stops where PBEsol shows no level of the defect's own for more electrons, so such a state isn't ruled out.", "HSE06 often makes so wide a gap too narrow, by a few tenths of an eV or, in the widest, by over 2 eV, so levels may lie further from one edge or both than is given, and one just inside the true gap may be missed."]}, "run_times": {"this_property": ["Our DFT code, r²SCAN single point (18 atoms, 50 k-points): 6 s on 4 vCPUs (Intel Xeon).", "Our DFT code, HSE06 single point with band energies (18 atoms, 36 k-points, bands at 1 k-point): 31 s on 16 vCPUs (Intel Xeon).", "Our DFT code, r²SCAN single point with band energies (18 atoms, 72 k-points, bands at 4 k-points): 9 s on 4 vCPUs (Intel Xeon).", "Our DFT code, r²SCAN DFPT Γ-point phonons, permittivity and Born charges with their ground state (18 atoms, 50 k-points, 72-point k-mesh for the field's response in a reduced basis): 7.9 min on 16 vCPUs (Intel Xeon).", "pydefect, finite-size charge corrections, 8 runs: 2 to 4 s each on 4 vCPUs, summing to 23 s.", "Its runs, timed or not, include those on the perfect crystal, and the semilocal search for the defect's structures."]}}